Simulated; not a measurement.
{"formula": "Na2ZnSn2S6", "space_group": "Fdd2", "property": "the gap's shift by zero-point motion and by warming, and its slope", "method": {"name": "the gap with temperature, starting from the crystal as relaxed in r²SCAN+rVV10", "program": "VASP 6.6.1; our DFT code; the learned potential PET-OMAD; the learned potential PET-MAD", "settings": {"functional": "r2SCAN"}, "run_in": "r²SCAN", "by_quantity": ["band gap: r²SCAN+rVV10's gap plus its shift to 300 K, by r²SCAN's harmonic phonons, and in part a learned potential's expansion of a structure that it relaxed and DFT didn't", "slope of the gap with temperature, zero-point shift of the gap: r²SCAN's harmonic phonons, and in part a learned potential's expansion of a structure that it relaxed and DFT didn't"], "in_general": "Second-order perturbation theory (Allen, Heine and Cardona, non-adiabatic) shifts the ground state's band edges by PBEsol's or r²SCAN's harmonic phonons, corrected for long polar waves. Thermal expansion comes from a learned potential, which relaxes the crystal itself, and its effect from the ground state's method. Anharmonicity, spin–orbit coupling and excitons are omitted. PBE's zero-point shifts mostly lie within 25% of measured ones (Miglio and others, 2020), and slopes are usually too gentle. A run that names no functional takes r²SCAN where the tool allows that for the crystal, and otherwise PBEsol. In our tests on 15 crystals, r²SCAN's zero-point shifts were 40% over measured ones at the median. PBEsol's shifts are ABINIT's or Quantum ESPRESSO 7.5's, with our own pseudopotentials. r²SCAN's are VASP's, from displaced supercells. Our scripts join the sums and work out α, the expansion, supercells' force constants and, outside ABINIT, the longest waves."}, "caution": "Some of these results are doubtful; see the notes after them.", "values": {"zero-point_shift_of_the_gap_with_r²SCAN's_phonons_in_meV": -216, "shift_of_the_gap_at_300_K_from_the_static_crystal's_with_r²SCAN's_phonons_in_meV": -463, "change_of_the_gap_with_temperature_near_300_K_with_r²SCAN's_phonons_in_meV/K": -1.126, "change_of_the_gap_with_temperature_near_300_K_at_a_fixed_lattice_with_r²SCAN's_phonons_in_meV/K": -1.087, "zero-point_shift_of_the_gap_at_a_fixed_lattice_with_r²SCAN's_phonons_in_meV": -207, "shift_of_the_gap_at_300_K_at_a_fixed_lattice_with_r²SCAN's_phonons_in_meV": -448, "band_gap_at_300_K_with_r²SCAN's_phonons_in_eV": 1.72, "Fröhlich_coupling_α_of_the_more_strongly_coupled_carrier_with_r²SCAN's_phonons": 3.5}, "structure": {"cell": {"a": 13.008, "b": 23.448, "c": 7.241}, "sites": [["Na", "16b", 0.0785, 0.2005, 0], ["Zn", "8a", 0, 0, 0.2376], ["Sn", "16b", 0.1225, 0.1111, 0.5143], ["S", "16b", 0.0372, 0.4208, 0.5545], ["S", "16b", 0.0547, 0.3629, 0.0762], ["S", "16b", 0.1044, 0.2648, 0.6724]], "relaxed_in": "r²SCAN+rVV10", "starting_structure": "a measured one from the Crystallography Open Database"}, "notes_on_the_results": {"notes": ["The gap with temperature, by the non-adiabatic theory of Allen, Heine and Cardona in VASP, with r²SCAN's electrons and harmonic phonons in the ground state's own cell. Between the ground state's band edges this calculation has a gap of 2.25 eV.", "At a fixed lattice, zero-point motion moves the valence edge (at Γ) by +116 meV and the conduction edge (at Γ) by −91, and so the gap by −207. At 300 K these are +246, −202 and −448 meV.", "For comparison, the long-range field of polar phonons alone would bind a hole by 98 meV (α = 3.5, with ⟨√m⟩² = 2.3 electron masses), and an electron by 36 meV (α = 1.3, with ⟨√m⟩² = 0.32 electron masses). That is Fröhlich's αħω, with ε∞ = 4.6, ε₀ = 8.3 and a mean polar phonon of 29 meV. The Born charges and ε∞ are by perturbation theory in our DFT code, with r²SCAN.", "The phonons' mean energy is 24 meV. The atoms' root mean square displacements along one axis at 0 and 300 K are, in pm: Na 8.5 and 21.4; S 5.8 and 14.4; Zn 5.1 and 13.7; Sn 4.2 and 13.2.", "The thermal expansion is by the quasi-harmonic approximation to first order, in the learned potential PET-OMAD, on a structure that the potential relaxed and DFT didn't. Put on the ground state's own cell, it changes the volume by +0.61% at 0 K and +1.50% at 300 K, by which temperature it has changed a by +0.14%, b by +0.41% and c by +0.95%. In r²SCAN+rVV10 that moves the gap by −9 and −15 meV, with a slope of −0.038 meV/K near 300 K. A second learned potential, PET-MAD, gives its own expansion, likewise of a structure that it relaxed, by which the gap in r²SCAN+rVV10 moves by −11 and −26 meV, with a slope of −0.077 meV/K. Such potentials' expansions are typically 10 to 20% off measurement, and they often err on which axis expands more.", "In all, the gap lies −216 meV from the static crystal's at 0 K, and −463 meV at 300 K. Near 300 K it changes by −1.126 meV/K: −1.087 by vibrations and −0.038 by expansion. With r²SCAN+rVV10's static gap of 2.18 eV, that leaves 1.72 eV at 300 K.", "The phonons were calculated in one supercell, of 66 atoms and with one wave vector for its electrons, and interpolated to a mesh of 10×10×10, with a correction for longer polar waves. Halving that mesh moves the shifts at 0 and 300 K by 31 and 10 meV, and the slope by 0.07 meV/K. The sum's broadening, of 20 meV, makes the polar phonons' part of the slope a tenth or two too steep. The interpolation has the atoms' dipoles but not their quadrupoles, which overstates the piezoelectric coupling to sound, and can steepen the gap's fall by a few hundredths of a meV/K. Na moves so far that anharmonicity, which is left out, probably matters at 300 K."], "on_the_method": {"caveats": ["The interpolation has the atoms' dipoles but not their quadrupoles, which overstates the piezoelectric coupling to sound, and can steepen the gap's fall by a few hundredths of a meV/K. Na moves so far that anharmonicity, which is left out, probably matters at 300 K.", "A second learned potential, PET-MAD, gives its own expansion, likewise of a structure that it relaxed, by which the gap in r²SCAN+rVV10 moves by −11 and −26 meV, with a slope of −0.077 meV/K. Such potentials' expansions are typically 10 to 20% off measurement, and they often err on which axis expands more."]}}, "run_times": {"this_calculation": ["Our DFT code, r²SCAN single point (22 atoms, 32 k-points): 18 s on 4 vCPUs (AMD EPYC).", "Our DFT code, r²SCAN DFPT permittivity and Born charges with their ground state (22 atoms, 32 k-points, further k-points of its own for the field's response): 45 s on 16 vCPUs (AMD EPYC).", "The learned potential PET-OMAD, relaxation, and quasi-harmonic phonons in supercells (22-atom unit cell): 5.5 min on 4 vCPUs (AMD EPYC).", "Our DFT code, r²SCAN+rVV10 single point, 7 runs (22 atoms, 75 k-points): 9 to 49 s each on 16 vCPUs, summing to 2.0 min.", "Our DFT code, r²SCAN+rVV10 single point with band energies, 7 runs (22 atoms): from 10 s to 35 s (both of those: 20 k-points, bands at 22 k-points) on 16 vCPUs, summing to 1.8 min.", "The learned potential PET-MAD, relaxation, and quasi-harmonic phonons in supercells (22-atom unit cell): 8.5 min on 4 vCPUs (AMD EPYC)."]}}